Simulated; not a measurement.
{"formula": "La4RhTe3", "space_group": "P2/c", "property": "magnetic ground state among collinear orders", "method": {"name": "r²SCAN+rVV10", "program": "dft", "known_error": "On metals with no moment on V to Ni or in an f shell in our tests, it told rightly whether a magnet has a net moment or is an antiferromagnet in 4 of 7, gave moments to 7 of 18 that have no magnetic order, and made weak magnets' moments several times too large. Its competing phases and elements may have used any of our builds. Put on one zero, their energies agreed within 0.13 meV per atom in nine of ten, but about one magnetic run in fifty ended in another state."}, "notes": ["The moments are spins alone, and a site's is that within a sphere whose radius is about 0.4 of its atom's shortest bond.", "A label such as La1 counts that element's sites, in the structure's order.", "The values with spin–orbit coupling rest on a further run, with no atom moved and the spins started along c. All the others leave it out."], "caution": "Some of these results are doubtful; see the notes after them.", "structure": {"cell": {"a": 7.963, "b": 9.107, "c": 7.618, "beta": 108.92}, "sites": [["La", "4g", 0.2114, 0.1124, 0.0163], ["La", "4g", 0.2351, 0.3509, 0.4809], ["Rh", "2e", 0, 0.125, 0.25], ["Te", "2e", 0, 0.6198, 0.25], ["Te", "2f", 0.5, 0.3827, 0.25], ["Te", "2f", 0.5, 0.8775, 0.25]], "relaxed_in": "r²SCAN+rVV10", "starting_structure": "a calculated one from the Alexandria database"}, "values": {"magnetic_order": "ferromagnetic", "kind_of_order_is_decided_in_this_method": false, "net_moment_μB_per_formula_unit": 0.94, "magnetisation_T": 0.042, "site_moments_μB": {"La1": 0.08, "La2": 0.05, "Rh": -0.06}, "spin_polarisation_at_fermi_level_percent": -39, "with_spin_orbit": {"net_spin_moment_μB_per_formula_unit": 0.89}, "without_it_on_the_same_k_points": {"net_spin_moment_μB_per_formula_unit": 0.9}, "list_of_orders": [{"order": "parallel spins", "energy_meV_per_magnetic_atom": 0}, {"order": "no moments", "energy_meV_per_magnetic_atom": 4.2}]}, "ground_state": {"method": "r²SCAN+rVV10", "program": "dft", "energy_above_hull_meV_per_atom": 31}, "notes_on_the_results": {"notes": ["By their coarse meshes of k-points, the list's energies can be several meV off.", "The polarisation is averaged over about 0.1 eV, and is negative since it favours the minority spin.", "The magnetic order is undecided, since the lowest states are too close to rank with confidence. One of them has no moments, and the values are for another. The pairs that Te bridges at over 140° are La–Te–La at 6.31 to 7.05 Å (170 to 177°), all parallel. DFT often gives a metal weak moments that the real one lacks, so this one's may not be real.", "No state is clearly lower than this one, of those found from seven collinear starts. The list's distances and energies, per La or Rh atom, are from rougher runs with fewer k-points, on the structure relaxed from parallel spins. With the two compared states relaxed and with the full k-points, the best other state lies 3.9 meV per La or Rh atom higher. One rougher run, whose opposed spins are slight within the atomic spheres, ended 2.1 meV per La or Rh atom above parallel spins, and isn't counted among the other states."]}}